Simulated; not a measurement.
{"formula": "CsGd2CuTeS3", "space_group": "Cmcm", "property": "electric field gradients and quadrupole couplings", "method": {"name": "r²SCAN+rVV10", "program": "dft", "known_error": "In our tests on 74 crystals, none a known magnet or with a U, 83 quadrupole couplings lay typically 10% from the measured ones, but small ones can be far off, and in four salts with nearly degenerate d orbitals Fe's Mössbauer splittings were mostly 1.6 to 3 times too large."}, "notes": ["The gradients are for atoms at rest. Vzz is the tensor's principal value of largest size. A coupling is the size of eQVzz/h, for the isotope's tabulated quadrupole moment Q (Stone, IAEA, INDC(NDS)-0833, 2021). A site's number counts its element's sites in the structure's order.", "Spin–orbit coupling is left out, which can move the gradients at and beside Gd and Te. In our tests it moved some heavy elements' by next to nothing, and Bi's in Bi₂Se₃ by over half.", "The gradient at Gd is less sure than the known error says: in our tests on three metals, Gd's was 0.4 to 1.6 times the measured one.", "The gradients are those of the magnetic state, whose order, uneven filling of the orbitals or slight distortion can give a site a gradient or an asymmetry that the structure's symmetry forbids. Where it makes a site's atoms differ, the largest is given. An NQR line leaves out the hyperfine field of that order, which would split it.", "The remaining notes are on the crystal's structure and ground state.", "The gap in r²SCAN+rVV10 is typically 20 to 30% too narrow, by our tests.", "r²SCAN+rVV10 can choose the wrong magnetic order, or give one to a crystal that really has none."], "structure": {"cell": {"a": 4.146, "b": 14.651, "c": 14.036}, "sites": [["Cs", "4c", 0, 0.0972, 0.25], ["Gd", "8f", 0, 0.352, 0.0664], ["Cu", "4c", 0, 0.8249, 0.25], ["Te", "4a", 0, 0, 0], ["S", "4c", 0, 0.4064, 0.25], ["S", "8f", 0, 0.2616, 0.6094]], "relaxed_in": "r²SCAN+rVV10", "starting_structure": "a calculated one from the Open Quantum Materials Database"}, "values": {"sites": {"Cs": {"Vzz_1e21_V_per_m2": 6.18, "asymmetry": 0.02, "isotope": "133Cs", "quadrupole_coupling_size_MHz": 0.513, "highest_NQR_line_MHz": 0.11}, "Gd": {"Vzz_1e21_V_per_m2": 5.29, "asymmetry": 0.71, "isotope": "155Gd", "quadrupole_coupling_size_MHz": 162, "highest_NQR_line_MHz": 87.7}, "Cu": {"Vzz_1e21_V_per_m2": -2.33, "asymmetry": 0.19, "Vzz_axis": "along a", "isotope": "63Cu", "quadrupole_coupling_size_MHz": 12.4, "highest_NQR_line_MHz": 6.22}, "Te": {"Vzz_1e21_V_per_m2": -7.39, "asymmetry": 0.15}, "S1": {"Vzz_1e21_V_per_m2": 6.25, "asymmetry": 0.36, "isotope": "33S", "quadrupole_coupling_size_MHz": 10.5, "highest_NQR_line_MHz": 5.36}, "S2": {"Vzz_1e21_V_per_m2": 3.42, "asymmetry": 0.26, "isotope": "33S", "quadrupole_coupling_size_MHz": 5.74, "highest_NQR_line_MHz": 2.9}}}, "ground_state": {"method": "r²SCAN+rVV10", "program": "dft", "energy_above_hull_meV_per_atom": 0, "magnetic_order": "antiferromagnetic"}, "notes_on_the_results": {"notes": ["By Löwdin's projections, Cu's d orbitals hold 9.77 electrons, and dxy + dx²−y² − (dxz + dyz)/2 − dz² is −0.02, with z along the axis of Vzz. These counts move charge from anions to cations, so they compare only between sites with like neighbours, and to about 0.03 electron. A positive imbalance makes Vzz more positive, but uneven p orbitals, which aren't counted, often outweigh it."]}, "run_times": {"this_property": ["r²SCAN+rVV10 single point with electric field gradients (16 atoms, 96 k-points, spin-polarised): 3.3 min on 16 vCPUs (Intel Xeon).", "r²SCAN+rVV10 single point (16 atoms, 96 k-points, spin-polarised): 2.5 min on 16 vCPUs (Intel Xeon).", "Together these used 93 vCPU-minutes."]}}